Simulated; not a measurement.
{"formula": "Ca11(CN2)2N6", "space_group": "P4_2/mnm", "property": "Bader charges", "method": {"name": "r²SCAN, with Bader's analysis of the density", "program": "our DFT code", "known_error": "In our tests on over 100 crystals, our DFT code's and VASP's mean charges of an element differed by 0.01 e in the median, and by about 0.3 e at most, in perchlorates, where our DFT code's match a calculation with all the electrons."}, "notes": ["Sites are numbered by element in the order of the structure's list, and are given only where an element's atoms differ by 0.05 e or more.", "A Bader charge is not an oxidation state: in a salt it's usually smaller, and in an alloy it also counts how the atoms share the space.", "Our own script averages the atoms' charges, and gives any maximum of the density on a bond between two like atoms of a non-metal or metalloid to those atoms.", "The remaining notes are on the crystal's structure and ground state.", "The gap in r²SCAN is typically 20 to 30% too narrow, by our tests."], "values": {"mean_charges_e": {"Ca": 1.43, "C": 1.59, "N": -1.89}, "charges_of_unlike_sites_e": {"Ca1": 1.48, "Ca2": 1.46, "Ca3": 1.41, "Ca4": 1.42, "N1": -1.67, "N2": -1.65, "N3": -1.99, "N4": -2.07}, "mean_basin_volumes_Å3": {"Ca": 13.8, "C": 7.1, "N": 20.9}}, "structure": {"cell": {"a": 14.449, "c": 3.594}, "sites": [["Ca", "2a", 0, 0, 0], ["Ca", "4f", 0.1671, 0.1671, 0], ["Ca", "8i", 0.1188, 0.6072, 0], ["Ca", "8i", 0.2953, 0.4801, 0], ["C", "4g", 0.1838, 0.8162, 0], ["N", "4g", 0.1234, 0.8766, 0], ["N", "4g", 0.2438, 0.7562, 0], ["N", "4g", 0.4103, 0.5897, 0], ["N", "8i", 0.0283, 0.3109, 0]], "relaxed_in": "r²SCAN", "starting_structure": "a calculated one from the Materials Project"}, "ground_state": {"method": "r²SCAN", "program": "our DFT code", "energy_above_hull_meV_per_atom": 3, "magnetic_order": "none"}, "run_times": {"this_property": ["Our DFT code, r²SCAN single point with Bader charges (46 atoms, 48 k-points): 22 s on 16 vCPUs (AMD EPYC)."]}}